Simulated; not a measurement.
{"formula": "HgAsP", "space_group": "P-1", "property": "electric field gradients and quadrupole couplings", "method": {"name": "r²SCAN+rVV10", "program": "dft", "known_error": "These runs use's own PAW data, which differ from the ground state's."}, "notes": ["The gradients are for atoms at rest. Vzz is the tensor's principal value of largest size. A coupling is the size of eQVzz/h, for the isotope's tabulated quadrupole moment Q (Stone, IAEA, INDC(NDS)-0833, 2021).", "Spin–orbit coupling is left out, which can move the gradients at and beside Hg. In our tests it moved some heavy elements' by next to nothing, and Bi's in Bi₂Se₃ by over half.", "We haven't compared a gradient at Hg with measurement, so the known error doesn't cover it."], "caution": "Some of these results are doubtful; see the notes after them.", "structure": {"cell": {"a": 4.407, "b": 4.449, "c": 7.696, "alpha": 68.12, "beta": 92.12, "gamma": 77.87}, "sites": [["Hg", "2i", 0.2312, 0.2387, -0.0104], ["As", "2i", 0.45, 0.7461, 0.6295], ["P", "2i", 0.1281, 0.66, 0.3988]], "relaxed_in": "r²SCAN+rVV10", "starting_structure": "a calculated one from the Alexandria database"}, "values": {"sites": {"Hg": {"Vzz_1e21_V_per_m2": -23.9, "asymmetry": 0.2, "Vzz_axis": "towards a neighbouring Hg", "isotope": "201Hg", "quadrupole_coupling_size_MHz": 224, "highest_NQR_line_MHz": 113}, "As": {"Vzz_1e21_V_per_m2": -7.99, "asymmetry": 0.88, "isotope": "75As", "quadrupole_coupling_size_MHz": 60.1, "highest_NQR_line_MHz": 33.7}, "P": {"Vzz_1e21_V_per_m2": -4.76, "asymmetry": 0.32}}}, "ground_state": {"method": "r²SCAN+rVV10", "program": "dft", "energy_above_hull_meV_per_atom": 105, "magnetic_order": "none"}, "notes_on_the_results": {"notes": ["At As and P, a coarser mesh of k-points may change the gradient by up to a quarter, or by 0.04 × 10²¹ V/m² where it is small.", "Where the asymmetry is near 1, Vzz's sign and axis say little.", "The remaining notes are on the crystal's structure and ground state.", "The crystal's relaxation moved far from the starting structure."]}, "run_times": {"this_property": ["r²SCAN+rVV10 single point with electric field gradients (6 atoms, 3,078 k-points): 49 s on 16 vCPUs (Intel Xeon).", "r²SCAN+rVV10 single point with electric field gradients on a coarser k-mesh as a check (6 atoms, 1,470 k-points): 2.4 min on 4 vCPUs (Intel Xeon).", "Together these used 23 vCPU-minutes."]}}